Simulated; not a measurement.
{"formula": "Mn3SnN", "space_group": "Pm-3m", "property": "vacancy", "of": {"defect": "Mn vacancy", "charge": 0}, "method": {"name": "r²SCAN supercell, relaxed in a fixed cell", "program": "dft", "known_error": "In 25 pure metals the vacancy's energy was 0.3 eV from the measured one on average and up to 1.1 eV off; no alloy or metallic compound was checked, and of magnetic compounds only two oxides, whose O vacancies were 0.3 and 0.9 eV too high."}, "notes": ["It is in an antiferromagnetic supercell of 60 atoms that repeats every 10.0 Å.", "In the compound the chemical potential of Mn is at most its element's, and wherever it is lower, the vacancy costs less by as much.", "The values leave out spin–orbit coupling.", "The remaining notes are on the crystal's structure and ground state.", "A non-collinear magnetic order, of which none was calculated, may be lower.", "r²SCAN can give a metal moments that are too large, or that the real one lacks, and can choose the wrong order.", "r²SCAN's large moments on Mn made several metals' volumes over 5% too large in our tests."], "caution": "The crystal's structure or ground state is in some doubt; see the notes after the results.", "values": {"formation_energy_with_its_atom_put_in_its_element_eV": 0.52, "the_same_with_no_atom_moved_eV": 0.8, "element_as": "antiferromagnetic δ-Mn (space group Im-3m, lower in r²SCAN than its usual form)", "change_of_net_moment_muB": 2.7}, "structure": {"cell": {"a": 4.087}, "sites": [["Mn", "3c", 0, 0.5, 0.5], ["Sn", "1a", 0, 0, 0], ["N", "1b", 0.5, 0.5, 0.5]], "relaxed_in": "r²SCAN", "starting_structure": "a calculated one from the Materials Project"}, "ground_state": {"method": "r²SCAN", "program": "dft", "energy_above_hull_meV_per_atom": 0, "magnetic_order": "antiferromagnetic", "kind_of_order_is_decided_in_this_method": false}, "notes_on_the_results": {"notes": ["Relaxing moves the nearest atoms: 2 N by 0.14 Å outwards.", "A learned potential (PET-OMat) gave DFT its first guess, and found no other low minimum by pushing the atoms around this vacancy.", "The remaining notes are on the crystal's structure and ground state.", "The magnetic order is undecided, since the lowest states are too close to rank with confidence.", "In its magnetic order, a distortion strains the crystal by up to 2.7%, which is averaged out in the structure that is given."]}, "run_times": {"this_property": ["The learned potential PET-OMat, relaxations of a supercell with a vacancy (59 atoms, 1 defect position): 28 s on 16 vCPUs (AMD EPYC).", "r²SCAN relaxation in a fixed cell, 2 runs (3×3×3 k-mesh, spin-polarised, 4 steps): 94 s (60 atoms) and 1.7 min (59 atoms) on 16 vCPUs (Intel Xeon).", "r²SCAN single point, 3 runs (spin-polarised): from 77 s (59 atoms, 3×3×3 k-mesh) to 14 min (59 atoms, 210 k-points) on 16 vCPUs (Intel Xeon), summing to 18 min.", "r²SCAN single point (10 atoms, 162 k-points, spin-polarised): 25 s on 4 vCPUs (Intel Xeon).", "Together these used 5.8 vCPU-hours.", "Its runs, timed or not, include those on the perfect crystal, but not any shared ones behind its element's energy."]}}